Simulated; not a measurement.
{"formula": "Bi2PdO4", "space_group": "P4/ncc", "property": "effective masses", "method": {"name": "r²SCAN without spin–orbit coupling or phonons, as the bare bands' conductivity masses, averaged over each edge's carriers at 300 K", "program": "The DFT code and BoltzTraP2 26.3.1"}, "notes": ["A carrier's mass is the harmonic mean over directions.", "The distance to the next band is the least at one k-point, among the states within 0.1 eV of the edge.", "Spin–orbit coupling on its heavy atoms can change the masses markedly.", "Coordinates of k are in the reciprocal axes of the conventional cell."], "caution": "Some of these results are doubtful; see the notes after them.", "structure": {"origin_choice": 2, "cell": {"a": 8.654, "c": 5.948}, "sites": [["Bi", "8f", 0.0787, 0.9213, 0.25], ["Pd", "4c", 0.25, 0.25, 0.0811], ["O", "16g", 0.0432, 0.1406, 0.0879]], "relaxed_in": "r²SCAN", "starting_structure": "a measured one from the Crystallography Open Database"}, "values": {"electron_mass_mₑ": 0.69, "electron_masses_by_direction_mₑ": {"in the ab plane": 0.69, "along c": 0.67}, "electron_density_of_states_mass_mₑ": 1.1, "effective_density_of_conduction_states_at_300_K_per_cm3": 3e+19, "conduction_bottom_at": "near k = (0, 0, 0.42)", "distance_to_the_next_conduction_band_eV": 0.0, "hole_mass_mₑ": 1.1, "hole_masses_by_direction_mₑ": {"in the ab plane": 17, "along c": 0.39}, "hole_density_of_states_mass_mₑ": 7.2, "effective_density_of_valence_states_at_300_K_per_cm3": 4.8e+20, "valence_top_at": "near k = (0.4, 0, 0)", "distance_to_the_next_valence_band_eV": 0.0}, "ground_state": {"method": "r²SCAN", "program": "dft", "energy_above_hull_meV_per_atom": 0, "magnetic_order": "none"}, "notes_on_the_results": {"notes": ["The gap of these bands, 0.26 eV, is well under HSE06's with spin–orbit coupling, 1.43, so their edges may be other states than the real ones, or have other shapes.", "The remaining notes are on the crystal's structure and ground state.", "The ground state's band edges weren't searched for again with spin–orbit coupling, so its gap with that may be too wide.", "In r²SCAN, a gap as narrow as this crystal's is often half the real one, or less."], "on_the_method": {"known_error": "These bands' gap is far from HSE06's, which our tests don't cover, and a light band's mass can then be off by a factor of two or more."}}, "run_times": {"this_property": ["r²SCAN single point with band energies, 6 runs (28 atoms, 54 k-points): from 11 s (bands at 24 k-points) to 46 s (bands at 320 k-points) on 16 vCPUs (AMD EPYC), summing to 3.5 min.", "r²SCAN single point with band energies (28 atoms, 54 k-points, bands at 2 k-points): 25 s on 4 vCPUs (AMD EPYC).", "BoltzTraP2, band interpolation and Boltzmann transport (28 atoms, 4 bands, 626 irreducible k-points): 15 s on 4 vCPUs (AMD EPYC).", "Together these used 58 vCPU-minutes."]}}